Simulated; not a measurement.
{"formula": "Ba2Pt2In3", "space_group": "C2/m", "property": "electric field gradients and quadrupole couplings", "method": {"name": "r²SCAN", "program": "dft", "known_error": "These runs use's own PAW data, which differ from the ground state's."}, "notes": ["The gradients are for atoms at rest. Vzz is the tensor's principal value of largest size. A coupling is the size of eQVzz/h, for the isotope's tabulated quadrupole moment Q (Stone, IAEA, INDC(NDS)-0833, 2021). A site's number counts its element's sites in the structure's order.", "Spin–orbit coupling is left out, which can move the gradients at and beside Pt and In. In our tests it moved some heavy elements' by next to nothing, and Bi's in Bi₂Se₃ by over half.", "At Ba, In1 and In2, a coarser mesh of k-points may change the gradient by up to a quarter, or by 0.04 × 10²¹ V/m² where it is small.", "We haven't compared a gradient at Pt with measurement, so the known error doesn't cover it."], "caution": "Some of these results are doubtful; see the notes after them.", "values": {"sites": {"Ba": {"Vzz_1e21_V_per_m2": -16.4, "asymmetry": 0.5, "isotope": "137Ba", "quadrupole_coupling_size_MHz": 93.6, "highest_NQR_line_MHz": 48.7}, "Pt": {"Vzz_1e21_V_per_m2": 18.9, "asymmetry": 0.08, "Vzz_axis": "at 82° to its shortest bond (to In)"}, "In1": {"Vzz_1e21_V_per_m2": 17.1, "asymmetry": 0.73, "isotope": "115In", "quadrupole_coupling_size_MHz": 319, "highest_NQR_line_MHz": 50.9}, "In2": {"Vzz_1e21_V_per_m2": -7.06, "asymmetry": 0.95, "isotope": "115In", "quadrupole_coupling_size_MHz": 132, "highest_NQR_line_MHz": 20.3}}}, "structure": {"cell": {"a": 11.973, "b": 4.476, "c": 8.152, "beta": 119.68}, "sites": [["Ba", "4i", 0.3613, 0, 0.2283], ["Pt", "4i", 0.3667, 0, 0.7917], ["In", "2a", 0, 0, 0], ["In", "4i", 0.1465, 0, 0.4362]], "relaxed_in": "r²SCAN", "starting_structure": "a calculated one from the Alexandria database"}, "ground_state": {"method": "r²SCAN", "program": "dft", "energy_above_hull_meV_per_atom": 53, "magnetic_order": "none"}, "notes_on_the_results": {"notes": ["By Löwdin's projections in the DFT code, Pt's d orbitals hold 9.11 electrons, and dxy + dx²−y² − (dxz + dyz)/2 − dz² is −0.11, with z along the axis of Vzz. These counts move charge from anions to cations, so they compare only between sites with like neighbours, and to about 0.03 electron. A positive imbalance makes Vzz more positive, but uneven p orbitals, which aren't counted, often outweigh it.", "The gradient at Pt is what is left of large parts that cancel.", "Where the asymmetry is near 1, Vzz's sign and axis say little."]}, "run_times": {"this_property": ["r²SCAN single point with electric field gradients (7 atoms, 2,160 k-points): 29 s on 16 vCPUs (Intel Xeon).", "r²SCAN single point with electric field gradients on a coarser k-mesh as a check (7 atoms, 1,080 k-points): 60 s on 4 vCPUs (Intel Xeon).", "r²SCAN single point (7 atoms, 450 k-points): 40 s on 4 vCPUs (AMD EPYC).", "Together these used 14 vCPU-minutes."]}}